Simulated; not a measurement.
{"formula": "KGa2Cl7", "space_group": "Pna2_1", "property": "spin–orbit splittings at the band edges", "method": {"name": "r²SCAN with spin–orbit coupling", "program": "dft", "known_error": "In our tests on 11 semiconductors with no atom heavier than tellurium, r²SCAN's split-off energies were typically 5% under the measured ones (in Carrier and Wei, arXiv:cond-mat/0403409), while its gaps are usually too narrow, and its spin splittings have had only one test against measurement (Sakano et al., arXiv:1205.3005)."}, "notes": ["The bands, and so the gap, were made self-consistent with spin–orbit coupling, with no atom moved.", "The remaining notes are on the crystal's structure and ground state.", "The gap of a halide in r²SCAN+rVV10 is typically 25 to 35% too narrow, by our tests."], "caution": "Some of these results are doubtful; see the notes after them.", "structure": {"cell": {"a": 11.636, "b": 8.72, "c": 10.643}, "sites": [["K", "4a", 0.1151, 0.1197, 0], ["Ga", "4a", 0.1114, 0.6196, 0.1395], ["Ga", "4a", 0.1748, 0.0719, 0.3828], ["Cl", "4a", 0.0054, 0.8102, 0.1979], ["Cl", "4a", 0.0102, 0.1683, 0.3335], ["Cl", "4a", 0.0261, 0.4628, 0.0145], ["Cl", "4a", 0.1604, 0.8665, 0.4968], ["Cl", "4a", 0.2084, 0.5103, 0.2863], ["Cl", "4a", 0.2091, 0.5537, 0.7264], ["Cl", "4a", 0.2462, 0.7488, 0.0184]], "relaxed_in": "r²SCAN+rVV10", "starting_structure": "a calculated one from the Open Quantum Materials Database"}, "values": {"r²SCAN_gap_without_the_coupling_eV": 4.94, "r²SCAN_gap_with_the_coupling_eV": 4.92, "valence_top_at": "Γ", "conduction_bottom_at": "Γ", "valence_spin_splitting_meV": 0, "valence_spin_splitting_coefficient_α_eV_Å": "under 0.05", "conduction_spin_splitting_meV": 0, "conduction_spin_splitting_coefficient_α_eV_Å": "under 0.05"}, "ground_state": {"method": "r²SCAN+rVV10", "program": "dft", "energy_above_hull_meV_per_atom": 0, "magnetic_order": "none"}, "notes_on_the_results": {"notes": ["Without the coupling, the valence edge at Γ has three levels within 32 meV. With it, the second pair of levels there lies 20 meV lower than the first, and the third 78 meV lower. The closest fit to one threefold level has a split-off energy of 64 meV. That doesn't count as a value, since without the coupling another level lies only 71 meV beyond them, and may be among those pairs.", "Without the coupling, the conduction edge isn't a threefold level that lies clear of the other bands, so it gets no split-off energy.", "Spins at the valence edge: the band's two branches lie within 1 meV of each other. Near Γ they have no splitting that is linear in k, or one with a coefficient under 0.05 eV Å. The fit gives about 0.040, which is too small to be resolved here.", "Spins at the conduction edge: the band's two branches lie within 1 meV of each other. Near Γ they have no splitting that is linear in k, or one with a coefficient under 0.05 eV Å.", "The remaining notes are on the crystal's structure and ground state.", "Learned potentials relaxed some other structures of this formula and put them higher, and DFT didn't calculate them, so one may still be lower."]}, "run_times": {"this_property": ["r²SCAN single point (40 atoms, 12 k-points): 29 s on 4 vCPUs (AMD EPYC).", "r²SCAN single point (40 atoms, 54 k-points): 36 s on 16 vCPUs (AMD EPYC).", "r²SCAN single point with band energies, 2 runs (40 atoms, 12 k-points): 14 s (bands at 4 k-points) and 46 s (bands at 46 k-points) on 16 vCPUs (AMD EPYC).", "r²SCAN+SOC single point with band energies (40 atoms, 12 k-points, with a search for the band edges over many further k-points): 4.2 min on 16 vCPUs (AMD EPYC).", "Together these used 96 vCPU-minutes."]}}